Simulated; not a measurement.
{"series": "Capture at the (+1/0) level of O on an anion's site, in several hosts", "what_changes": "the host", "about": "These values are gathered from the members' own records, and the series may have further members that aren't given here. A pair of members is compared in the methods that have both. The methods disagree on it if two put it in opposite orders, each by more than any stated margin, and it's otherwise too close to tell if one is within that margin. Signs are counted likewise. A percentage is null where the mean size is within the margin. Agreement between methods doesn't show that they're right.", "quantities": [{"quantity": "the level above the valence band, in eV", "methods_and_checks": ["DFT, in supercells of 120 to 224 sites, with the screened hybrid HSE06, r²SCAN with 1/ε∞ of exact exchange (DD-r²SCAN), the middle-range hybrid HISS and plain r²SCAN. Each has its own band edges and its own curves, along the line between the two charges' minima. A small v is a vacancy. HSE06's levels passed their lab check, missing 55 measured ones, mostly in Si, Ge and GaN, by 0.13 eV on average (10% of the gap), while HISS's and r²SCAN's failed it. HSE06's differences within a host missed by 0.14 eV, nearly their own mean size, its only three in oxides were about 0.4 eV too shallow, and no gate oxide or silicon nitride was checked."], "members": [{"member": "O_Sb in zinc-blende GaSb", "note": "0 is never the stable charge. Its own record has further notes.", "HSE06": 0.54, "DD-r²SCAN": 0.43, "HISS": 0.69, "r²SCAN": 0.28}, {"member": "O_As in zinc-blende GaAs", "note": "0 is never the stable charge.", "HSE06": 1.04, "DD-r²SCAN": 0.98, "r²SCAN": 0.76}, {"member": "O_P in zinc-blende InP", "DD-r²SCAN": 1.16, "HISS": 1.4}, {"member": "O_As in zinc-blende AlAs", "note": "Its own record has further notes.", "HSE06": 1.42, "DD-r²SCAN": 1.48, "HISS": 1.66, "r²SCAN": 1.15}, {"member": "O_P in zinc-blende GaP", "note": "Its own record has further notes.", "HSE06": 1.39, "HISS": 1.63, "r²SCAN": 1.05}, {"member": "O_N in bulk hexagonal BN", "note": "Its own record has further notes.", "HSE06": 4.81, "DD-r²SCAN": 5.37, "HISS": 5.32, "r²SCAN": 4.16}, {"member": "O_N in wurtzite AlN", "note": "0 is never the stable charge.", "HSE06": 5.31, "DD-r²SCAN": 5.84, "HISS": 5.94, "r²SCAN": 4.7}, {"member": "O_N in β-Si₃N₄", "note": "It lies on site 1 of N's 2 kinds (3 Si at a mean 1.73 Å in the crystal). 0 is never the stable charge. Its own record has further notes.", "HSE06": 4.15, "DD-r²SCAN": 4.62, "HISS": 4.7, "r²SCAN": 3.44}, {"member": "O_N in cubic BN", "note": "0 is never the stable charge. Its own record has further notes.", "HSE06": 5.42, "DD-r²SCAN": 5.88, "HISS": 6.06, "r²SCAN": 4.77}, {"member": "O_N in orthorhombic Si₂N₂O", "note": "0 is never the stable charge. Its own record has further notes.", "HSE06": 4.66, "DD-r²SCAN": 5.46, "HISS": 5.23, "r²SCAN": 3.92}, {"member": "O_F in fluorite CaF₂", "note": "Its own record has further notes.", "HSE06": 2.19, "DD-r²SCAN": 3.96, "HISS": 2.75, "r²SCAN": 0.96}]}, {"quantity": "the mean of the two charges' relaxation energies, in eV", "methods_and_checks": ["DFT, in supercells of 120 to 224 sites, with the screened hybrid HSE06, r²SCAN with 1/ε∞ of exact exchange (DD-r²SCAN), the middle-range hybrid HISS and plain r²SCAN. Each has its own band edges and its own curves, along the line between the two charges' minima. A small v is a vacancy. These missed their lab check: 20 in HSE06, mostly in GaN, were too large by 0.17 eV on average (53% of their mean), as an offset and not a factor, though changes within a host were good to 28%."], "members": [{"member": "O_Sb in zinc-blende GaSb", "note": "0 is never the stable charge. Its own record has further notes.", "HSE06": 0.28, "DD-r²SCAN": 0.27, "r²SCAN": 0.23}, {"member": "O_As in zinc-blende GaAs", "note": "0 is never the stable charge."}, {"member": "O_P in zinc-blende InP"}, {"member": "O_As in zinc-blende AlAs", "note": "Its own record has further notes.", "HSE06": 0.45, "DD-r²SCAN": 0.49, "HISS": 0.51}, {"member": "O_P in zinc-blende GaP", "note": "Its own record has further notes.", "DD-r²SCAN": 0.39, "HISS": 0.43}, {"member": "O_N in bulk hexagonal BN", "note": "Its own record has further notes. r²SCAN's rests on an extended curve. In HSE06 and HISS the relaxation energy of O_N(0) is from a calculated point that the curves leave out, where the carrier has partly spread.", "HSE06": 1.03, "HISS": 1.22}, {"member": "O_N in wurtzite AlN", "note": "0 is never the stable charge. HSE06's, DD-r²SCAN's, HISS's and r²SCAN's rest on an extended curve.", "HSE06": 1.34, "DD-r²SCAN": 1.57, "HISS": 1.61, "r²SCAN": 1.38}, {"member": "O_N in β-Si₃N₄", "note": "It lies on site 1 of N's 2 kinds (3 Si at a mean 1.73 Å in the crystal). 0 is never the stable charge. Its own record has further notes. HSE06's, DD-r²SCAN's, HISS's and r²SCAN's rest on an extended curve.", "DD-r²SCAN": 2.75, "HISS": 2.79}, {"member": "O_N in cubic BN", "note": "0 is never the stable charge. Its own record has further notes. HSE06's, DD-r²SCAN's, HISS's and r²SCAN's rest on an extended curve.", "HSE06": 0.95, "DD-r²SCAN": 1.08, "HISS": 1.16, "r²SCAN": 0.9}, {"member": "O_N in orthorhombic Si₂N₂O", "note": "0 is never the stable charge. Its own record has further notes. HSE06's, DD-r²SCAN's, HISS's and r²SCAN's rest on an extended curve.", "HSE06": 3.16, "DD-r²SCAN": 3.2, "HISS": 3.21}, {"member": "O_F in fluorite CaF₂", "note": "Its own record has further notes. In r²SCAN the relaxation energy of O_F(+1) is from a calculated point that the curves leave out, where the carrier has partly spread.", "HSE06": 4.49, "DD-r²SCAN": 5.22, "HISS": 4.99}]}, {"quantity": "the classical barrier to capturing an electron, in eV, where the level is in the gap and the curves give one under 2.5", "methods_and_checks": ["DFT, in supercells of 120 to 224 sites, with the screened hybrid HSE06, r²SCAN with 1/ε∞ of exact exchange (DD-r²SCAN), the middle-range hybrid HISS and plain r²SCAN. Each has its own band edges and its own curves, along the line between the two charges' minima. A small v is a vacancy. These missed their lab check: half of 16 in HSE06 were 0.12 to 2.3 eV where the measured activation energy is under 0.09, so a high one doesn't show that the real capture is slow."], "members": [{"member": "O_Sb in zinc-blende GaSb", "note": "0 is never the stable charge. Its own record has further notes.", "HSE06": 0.06, "DD-r²SCAN": 0.09, "r²SCAN": 0.0}, {"member": "O_As in zinc-blende GaAs", "note": "0 is never the stable charge.", "HSE06": 0.0, "DD-r²SCAN": 0.01, "HISS": 0.05, "r²SCAN": 0.01}, {"member": "O_P in zinc-blende InP", "HSE06": 0.02, "DD-r²SCAN": 0.08, "HISS": 0.07, "r²SCAN": 0.01}, {"member": "O_As in zinc-blende AlAs", "note": "Its own record has further notes. HSE06's is not found, as the level stops moving."}, {"member": "O_P in zinc-blende GaP", "note": "Its own record has further notes. HSE06's is not found, as the level stops moving."}, {"member": "O_N in bulk hexagonal BN", "note": "Its own record has further notes. HSE06's, HISS's and r²SCAN's rest on an extended curve.", "HSE06": 0.02, "HISS": 0.03, "r²SCAN": 0.04}, {"member": "O_N in wurtzite AlN", "note": "0 is never the stable charge. HSE06's, DD-r²SCAN's, HISS's and r²SCAN's rest on an extended curve.", "DD-r²SCAN": 0.07}, {"member": "O_N in β-Si₃N₄", "note": "It lies on site 1 of N's 2 kinds (3 Si at a mean 1.73 Å in the crystal). 0 is never the stable charge. Its own record has further notes. HSE06's, DD-r²SCAN's, HISS's and r²SCAN's rest on an extended curve.", "DD-r²SCAN": 0.07}, {"member": "O_N in cubic BN", "note": "0 is never the stable charge. Its own record has further notes. HSE06's, DD-r²SCAN's, HISS's and r²SCAN's rest on an extended curve.", "DD-r²SCAN": 0.02, "HISS": 0.09}, {"member": "O_N in orthorhombic Si₂N₂O", "note": "0 is never the stable charge. Its own record has further notes. HSE06's, DD-r²SCAN's, HISS's and r²SCAN's rest on an extended curve."}, {"member": "O_F in fluorite CaF₂", "note": "Its own record has further notes. HSE06's is 0.1 to 0.3, by where the extension begins."}]}, {"quantity": "the classical barrier to capturing a hole, in eV, where the level is in the gap and the curves give one under 2.5", "methods_and_checks": ["DFT, in supercells of 120 to 224 sites, with the screened hybrid HSE06, r²SCAN with 1/ε∞ of exact exchange (DD-r²SCAN), the middle-range hybrid HISS and plain r²SCAN. Each has its own band edges and its own curves, along the line between the two charges' minima. A small v is a vacancy. These missed their lab check: half of 16 in HSE06 were 0.12 to 2.3 eV where the measured activation energy is under 0.09, so a high one doesn't show that the real capture is slow."], "members": [{"member": "O_Sb in zinc-blende GaSb", "note": "0 is never the stable charge. Its own record has further notes. HSE06's, DD-r²SCAN's and HISS's rest on an extended curve.", "HSE06": 0.02, "DD-r²SCAN": 0.01, "HISS": 0.04, "r²SCAN": 0.0}, {"member": "O_As in zinc-blende GaAs", "note": "0 is never the stable charge. DD-r²SCAN's and r²SCAN's rest on an extended curve."}, {"member": "O_P in zinc-blende InP", "note": "HSE06's is over 2.5."}, {"member": "O_As in zinc-blende AlAs", "note": "Its own record has further notes."}, {"member": "O_P in zinc-blende GaP", "note": "Its own record has further notes. r²SCAN's rests on an extended curve."}, {"member": "O_N in bulk hexagonal BN", "note": "Its own record has further notes."}, {"member": "O_N in wurtzite AlN", "note": "0 is never the stable charge. HSE06's is over 2.5."}, {"member": "O_N in β-Si₃N₄", "note": "It lies on site 1 of N's 2 kinds (3 Si at a mean 1.73 Å in the crystal). 0 is never the stable charge. Its own record has further notes."}, {"member": "O_N in cubic BN", "note": "0 is never the stable charge. Its own record has further notes. HSE06's is over 2.5."}, {"member": "O_N in orthorhombic Si₂N₂O", "note": "0 is never the stable charge. Its own record has further notes."}, {"member": "O_F in fluorite CaF₂", "note": "Its own record has further notes. DD-r²SCAN's and HISS's rest on an extended curve.", "DD-r²SCAN": 0.04}]}]}